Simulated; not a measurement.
{"property": "segregation of a dopant, solute or vacancy to a planar fault", "host": "Cu", "host_structure": "fcc", "fault": "extrinsic stacking fault on (1 1 1)", "guest": "Zn on a site of Cu", "series": ["Guests on sites of Cu at the extrinsic stacking fault on (1 1 1) in fcc Cu"], "definition": "A segregation energy is that of the cell with the guest at a site, less that with it at the reference, 12.4 Å from the fault's middle. A negative one means that the fault binds the guest.", "method": "r²SCAN, with plane waves and PAW, in a fixed periodic cell of 156 sites, in which the faults lie 27 Å apart and the guest 8.8 Å from its images. The learned potential PET-MAD, which knows no charge, relaxed 15 starts, with the guest or its neighbours pushed off each site. r²SCAN relaxed every atom, from each ideal site, keeping each start's symmetry. The plane waves faded out smoothly about a cutoff of 450 eV, with Gaussian smearing of 0.2 eV, and energies are taken to zero width. It was relaxed on 4×4×1 k-points, and its energy is on 7×7×2. The DFT code's search for lower electronic states ran on each final structure, on the coarser mesh, and included magnetic ones. PBEsol and RPBE repeated the main sites as single points on r²SCAN's structures, at 360 and 360 eV. The structures were scaled by 0.997 for PBEsol and 1.027 for RPBE, which brings the pure host to that functional's own volume. There is no spin–orbit coupling, and no vibration or temperature. Neighbours are listed out to 3.08 Å, or to 1.22 times the nearest one's distance if that is more.", "known_errors": "No segregation energy has been checked directly. The changes that they imply in an intrinsic fault's energy missed their check against four measured alloys of Cu and Ag, with 5 to 10% of solute: all fell, as measured, but the median error was 75% (8 mJ/m²), and the three of Cu fell too far. Wider or longer cells, or denser k-meshes, moved the energies of ten substitutional solutes in nonmagnetic elemental metals by 0.005 eV (5%) on average, and at most by 0.02. Larger cells weren't tried in compounds. A search with three times the starts and no symmetry changed one of 13 cases drawn at random, none of them an interstitial, by over 0.01 eV. That was Ni in TiN, by 0.06, which can leave its site in several directions. A metal's expansion is an estimate, corrected by the finer mesh's stress and a guessed stiffness, and can differ by 0.05 Å from its relaxed structure's.", "segregation_energy_on_the_site_nearest_the_fault's_middle_eV": {"r2SCAN": -0.021, "PBEsol": -0.024, "RPBE": -0.015}, "agreement": "The methods agree on the sign. They span 0.009, or 45% of their mean size.", "lowest_site_near_the_fault": {"height_ang": -2.07, "segregation_energy_eV": {"r2SCAN": -0.026, "PBEsol": -0.027, "RPBE": -0.02}}, "sites": [{"height_ang": 0.0, "segregation_energy_eV": {"r2SCAN": -0.021, "PBEsol": -0.024, "RPBE": -0.015}, "r2SCAN": {"without_the_guest": {"stacking": "cubic", "neighbours_ang": "12 Cu at 2.529", "bader_charge_e": 0.0}, "neighbours_ang": "12 Cu at 2.544", "move_off_the_site_ang": 0.0, "bader_charge_e": 0.24, "segregation_on_the_coarser_mesh_eV": 0.005}}, {"height_ang": -2.07, "segregation_energy_eV": {"r2SCAN": -0.026, "PBEsol": -0.027, "RPBE": -0.02}, "r2SCAN": {"without_the_guest": {"stacking": "hexagonal", "neighbours_ang": "12 Cu at 2.530", "bader_charge_e": 0.0}, "neighbours_ang": "6 Cu at 2.541, 6 Cu at 2.546", "move_off_the_site_ang": 0.0, "bader_charge_e": 0.24, "segregation_on_the_coarser_mesh_eV": -0.01}}, {"height_ang": -4.14, "segregation_energy_eV": {"r2SCAN": -0.01}, "r2SCAN": {"without_the_guest": {"stacking": "cubic", "neighbours_ang": "9 Cu at 2.528, 3 Cu at 2.532", "bader_charge_e": 0.0}, "neighbours_ang": "9 Cu at 2.543, 3 Cu at 2.547", "move_off_the_site_ang": 0.0, "bader_charge_e": 0.24, "segregation_on_the_coarser_mesh_eV": -0.005}}, {"height_ang": -10.33, "segregation_energy_eV": {"r2SCAN": 0.0}, "r2SCAN": {"without_the_guest": {"stacking": "cubic", "neighbours_ang": "12 Cu at 2.528", "bader_charge_e": 0.0}, "neighbours_ang": "9 Cu at 2.542, 3 Cu at 2.546", "move_off_the_site_ang": 0.0, "bader_charge_e": 0.24, "segregation_on_the_coarser_mesh_eV": 0.0}}, {"height_ang": -12.39, "role": "the reference", "stands_at_eV": 0.0, "r2SCAN": {"without_the_guest": {"stacking": "cubic", "neighbours_ang": "12 Cu at 2.528", "bader_charge_e": 0.0}, "neighbours_ang": "12 Cu at 2.543", "move_off_the_site_ang": 0.0, "bader_charge_e": 0.24}}], "change_in_the_fault's_energy_for_each_percent_of_those_sites_mJ_per_m2": {"about": "It's an estimate for dilute guests spread at random, with no segregation. One part sums the energies on the 5 atomic planes of Cu nearest the fault, and is uncertain by about 0.7, from the reference alone. The other is from the fault's own stress, as each per cent changes the lattice by +0.055%, taken as alike along all axes.", "r2SCAN": -2.5, "its_parts": {"from_the_sites": -2.7, "from_the_lattice": 0.2}}, "relaxation_volume_at_the_reference_from_the_cell's_pressure_r2SCAN_ang3": 1.9, "clean_fault_r2SCAN": {"energy_mJ_per_m2": 52.7, "expansion_along_the_normal_ang": 0.01, "volume_for_each_site_ang3": 11.43}, "perfect_crystal_r2SCAN": {"space_group": "Fm-3m (225)", "unstrained_cell_to_which_the_indices_refer": {"a_ang": 3.576, "b_ang": 3.576, "c_ang": 3.576, "alpha": 90.0, "beta": 90.0, "gamma": 90.0}, "bulk_modulus_at_fixed_shape_and_sites_GPa": 162}, "structures_r2SCAN": {"about": "The atoms are those nearest the guest, in Å from it, with z along the fault's normal.", "cell_ang": [[7.585, -4.379, 0.0], [0.0, 8.759, 0.0], [0.0, 0.0, 26.848]], "at_a_height_of_0.0_ang": ["Zn 0.000 0.000 0.000", "Cu 1.271 2.201 0.000", "Cu 2.542 0.000 0.000", "Cu -1.271 -2.201 0.000", "Cu 1.271 -2.201 0.000", "Cu -2.542 0.000 0.000", "Cu -1.271 2.201 0.000", "Cu -1.272 -0.734 -2.080", "Cu 0.000 1.469 -2.080", "Cu -1.272 0.734 2.080", "Cu 1.272 -0.734 -2.080", "Cu 0.000 -1.469 2.080", "Cu 1.272 0.734 2.080", "Cu -2.527 -1.459 2.071", "Cu 2.527 1.459 -2.071", "Cu 2.527 -1.459 2.071", "Cu 0.000 -2.918 -2.071", "Cu 0.000 2.918 2.071", "Cu -2.527 1.459 -2.071", "Cu 0.000 0.000 -4.142", "Cu 0.000 0.000 4.142", "Cu 3.793 2.190 0.000", "Cu 0.000 4.379 0.000", "Cu 3.793 -2.190 0.000", "Cu -1.264 3.653 -2.070", "Cu -2.532 2.921 2.070", "Cu 2.532 -2.921 -2.070", "Cu 1.264 -3.653 2.070"], "at_the_reference": ["Zn 0.000 0.000 0.000", "Cu 1.271 2.201 0.000", "Cu 2.541 0.000 0.000", "Cu -1.271 -2.201 0.000", "Cu 1.271 -2.201 0.000", "Cu -2.541 0.000 0.000", "Cu -1.271 2.201 0.000", "Cu 1.272 0.734 -2.079", "Cu -1.272 -0.734 2.079", "Cu 1.272 -0.734 2.079", "Cu 0.000 -1.468 -2.079", "Cu 0.000 1.468 2.079", "Cu -1.272 0.734 -2.079", "Cu 2.528 1.459 2.069", "Cu -2.527 -1.459 -2.068", "Cu 0.000 -2.919 2.069", "Cu 2.527 -1.459 -2.068", "Cu -2.528 1.459 2.069", "Cu 0.000 2.918 -2.068", "Cu 3.793 2.190 0.000", "Cu 0.000 -4.379 0.000", "Cu -3.793 2.190 0.000", "Cu 1.264 -3.653 -2.067", "Cu -2.532 2.921 -2.067", "Cu 2.532 -2.921 2.068", "Cu -1.264 3.653 2.068", "Cu 1.264 0.730 4.137", "Cu 0.000 -1.459 4.137", "Cu -1.264 0.730 4.137", "Cu -1.264 -0.730 -4.137"]}, "run_times": ["r²SCAN relaxation of the perfect crystal, in the DFT code (1 atoms): 12 s on 8 vCPUs (AMD EPYC).", "r²SCAN relaxation of a fault, with single points of it and of the perfect crystal, in the DFT code (13 atoms): 270 s on 16 vCPUs (AMD EPYC).", "a search of a guest's sites and forms on the learned potential PET-MAD (156 atoms): 82 s on 16 vCPUs (AMD EPYC).", "r²SCAN runs of the wide cell without a guest, in the DFT code, 2 runs (156 atoms): 191 to 492 s each on 16 vCPUs (AMD EPYC 9755, Intel Xeon).", "r²SCAN relaxation and single point of a guest at one site, in the DFT code, 5 runs (156 atoms): 1,185 to 2,638 s each on 16 vCPUs (AMD EPYC, AMD EPYC 9755, Intel Xeon, Intel Xeon Platinum 8488C).", "PBEsol search for the perfect crystal's volume, in the DFT code (1 atoms): 4 s on 8 vCPUs (AMD EPYC).", "PBEsol single points on r²SCAN's structures, in the DFT code, 3 runs (156 atoms): 627 to 999 s each on 16 vCPUs (AMD EPYC 9755).", "RPBE search for the perfect crystal's volume, in the DFT code (1 atoms): 6 s on 8 vCPUs (AMD EPYC).", "RPBE single points on r²SCAN's structures, in the DFT code, 3 runs (156 atoms): 216 to 1,565 s each on 16 vCPUs (AMD EPYC 9R45, Intel Xeon 6975P-C, Intel Xeon Platinum 8259CL)."]}